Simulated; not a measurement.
{"formula": "PtIrO4", "space_group": "I4_1md", "property": "refractive index and optical absorption", "method": {"name": "r²SCAN by independent particles, moved to HSE06's gap, without excitons, local fields, phonons or spin–orbit coupling", "program": "dft", "known_error": "In our test on PbTe, whose gap spin–orbit coupling nearly closes, this method falsely made it a solar cell of 28% efficiency."}, "notes": ["Spin–orbit coupling, which is left out, may change the gap and this spectrum.", "The onsets share the error of HSE06's gap. We have no test on such magnets, and in our tests on 44 magnetic insulators of 3d metals HSE06 missed the measured gap by 0.7 eV on average.", "The remaining notes are on the crystal's structure and ground state.", "r²SCAN can choose the wrong magnetic order, or give one to a crystal that really has none."], "caution": "Some of these results are doubtful; see the notes after them.", "values": {"refractive_index_at_long_wavelengths": 4.23, "electronic_permittivity": 17.9, "refractive_index_at_589_nm": 1.93, "refractive_index_at_589_nm_by_polarisation": {"across c": 1.94, "along c": 2.26}, "birefringence_at_long_wavelengths": 0.359, "birefringence_at_589_nm": 0.337, "abbe_number": null, "onset_of_direct_absorption_at_1_per_μm_eV": 1.27, "onset_above_band_gap_eV": 0.1, "onset_of_direct_absorption_at_10_per_μm_eV": 1.27, "direct_absorption_at_589_nm_per_μm": 53, "efficiency_of_an_ideal_solar_cell_0.5_μm_thick_by_direct_absorption_percent": 29.4}, "structure": {"cell": {"a": 6.391, "c": 6.325}, "sites": [["Pt", "4a", 0, 0, 0], ["Ir", "4a", 0, 0, 0.4964], ["O", "8b", 0, 0.3052, 0.4996], ["O", "8b", 0, 0.3102, 0.9977]], "relaxed_in": "r²SCAN", "starting_structure": "a calculated one from the Alexandria database"}, "ground_state": {"method": "r²SCAN", "program": "dft", "energy_above_hull_meV_per_atom": 23, "magnetic_order": "antiferromagnetic"}, "notes_on_the_results": {"notes": ["Spin–orbit coupling takes much of r²SCAN's gap, so this spectrum, which lacks it, may be far from the real one.", "Every transition is moved up by 1.05 eV, which makes the least direct gap 1.27 eV, as in HSE06. The band gap in HSE06 is 1.16 eV, and without phonons nothing is absorbed between the two.", "The transition across r²SCAN's least direct gap is weak: its Kane energy 2|p|²/m is 0.04 eV, as a mean over polarisations (0.02 across c and 0.08 along c). No transition at that point up to 3.0 eV higher has a mean Kane energy of 1 eV. But absorption is strong just above that gap, so the transition across the least direct gap doesn't describe the edge.", "Up to 8 eV, the mean ε₂, smoothed by 0.1 eV, has peaks of 37 at 1.4 eV and 9.1 at 7.5 eV.", "Light of 589 nm lies above the direct gap, so the index there is the real part of a complex one, which we haven't tested and which can change fast with the wavelength. The mean index doesn't rise from 656 nm to 486, where it is 2.75 and 2.14, so it has no Abbe number.", "Sunlight (AM1.5G) offers 41.9 mA/cm² above the band gap of 1.16 eV, of which a film 500 nm thick on a mirror, with no reflection at its front, absorbs 36.9 by direct transitions. With only the radiative loss of a perfect absorber with that gap, a film's efficiency would be 29.4%. That is as uncertain as the absorption near the edge.", "The shift exceeds the gap that it corrects, so the strength of the absorption near the edge is uncertain. Where that absorption is strong, the index is uncertain too, even at long wavelengths. In a magnet one shift for all transitions is crude, and those within an ion's own shell, which colour many such crystals, are missing. Its magnetic order, with its orbitals, has less symmetry than the given structure, and so adds to any difference between polarisations. Domains, or warmth, would average that part out. If p, d or f levels of Pt and Ir form a band edge, spin–orbit coupling mixes them, which can brighten a weak or forbidden transition, though not one that parity forbids.", "The order of its spins splits polarisations that the given structure makes alike, so the spread of the onsets is unsure, and the birefringence may owe something to that order.", "HSE06 can hold up moments and open a false gap in a compound of a 4d or 5d metal that is really a metal, as many ruthenates and molybdates are.", "The remaining notes are on the crystal's structure and ground state.", "In r²SCAN, a gap as narrow as this crystal's is often half the real one, or less.", "The moments vanish in a run with spin–orbit coupling, so the magnetic order that is given may exist only without it."]}, "run_times": {"this_property": ["HSE06 single point with band energies (24 atoms, 30 k-points, bands at 9 k-points, spin-polarised): 2.0 min on 16 vCPUs (AMD EPYC).", "r²SCAN single point with independent-particle optics (24 atoms, 384 k-points, 192-point k-mesh for the optics, 220 bands, k·p interpolation between the k-points, spin-polarised): 2.3 min on 16 vCPUs (AMD EPYC).", "r²SCAN single point with independent-particle optics (24 atoms, 384 k-points, 1 k-point for the optics, 68 empty bands, spin-polarised): 3.2 min on 16 vCPUs (AMD EPYC).", "Together these used 2.0 vCPU-hours."]}}